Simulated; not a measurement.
{"formula": "SrIn2NpBr8", "space_group": "P2/m", "property": "magnetic ground state among collinear orders", "method": {"name": "r²SCAN+U (U = 1 eV on Np)", "program": "dft", "known_error": "Our tests don't give its error for the magnetic order of a compound of Np or Pu, and it can choose the wrong order, or give one to a crystal that really has none."}, "notes": ["The moments are spins alone, and a site's is that within a sphere whose radius is about 0.4 of its atom's shortest bond.", "A label such as Br2 counts that element's sites, in the structure's order.", "The values with spin–orbit coupling rest on a further run, with no atom moved and the spins started along c. All the others leave it out. A small change in an actinide's spin doesn't show that the coupling matters little.", "The moments on neptunium are the spins alone, without the orbital moment, which opposes the spin and is usually as large or larger. The real moments on neptunium, and their order, may be quite different, or they may vanish."], "caution": "Some of these results are doubtful; see the notes after them.", "structure": {"cell": {"a": 7.356, "b": 8.953, "c": 7.195, "beta": 93.02}, "sites": [["Sr", "1a", 0, 0, 0], ["In", "2l", 0.5, 0.2476, 0.5], ["Np", "1b", 0, 0.5, 0], ["Br", "2m", 0.2491, 0, 0.3499], ["Br", "2n", 0.1928, 0.5, 0.3322], ["Br", "4o", 0.2265, 0.2714, 0.8721]], "relaxed_in": "r²SCAN+U (U = 1 eV on Np)", "starting_structure": "a calculated one from the Alexandria database"}, "values": {"magnetic_order": "antiferromagnetic", "kind_of_order_is_decided_in_this_method": true, "net_moment_μB_per_formula_unit": 0.0, "site_moments_μB": {"Np": [3.03, -3.03], "Br2": [0.05, -0.05]}, "with_spin_orbit": {"sizes_of_spin_moments_μB": {"Np": 2.87}}, "without_it_on_the_same_k_points": {"sizes_of_spin_moments_μB": {"Np": 3.03}}, "list_of_orders": [{"order": "the ground state's order (spins opposed in none of the Np–Np pairs at 7.19 Å, all at 7.36 Å and none at 8.95 Å)", "energy_meV_per_magnetic_atom": -2.3}, {"order": "spins opposed in none of the Np–Np pairs at 7.19 Å, all at 7.36 Å and all at 8.95 Å", "energy_meV_per_magnetic_atom": -2.2}, {"order": "spins opposed in all of the Np–Np pairs at 7.19 Å, none at 7.36 Å and none at 8.95 Å", "energy_meV_per_magnetic_atom": -2.1}, {"order": "spins opposed in all of the Np–Np pairs at 7.19 Å, none at 7.36 Å and all at 8.95 Å", "energy_meV_per_magnetic_atom": -2.1}, {"order": "parallel spins", "energy_meV_per_magnetic_atom": 0}]}, "ground_state": {"method": "r²SCAN+U", "program": "dft", "energy_above_hull_meV_per_atom": 128}, "notes_on_the_results": {"notes": ["By their coarse meshes of k-points, the list's energies can be several meV off.", "Spins are parallel out to 7.19 Å, and opposed in all of the Np–Np pairs at 7.36 Å and in none at 8.95 Å. The spins form alternating (100) layers, 7.3 Å apart. With its spins parallel, the net moment is 3.00 μB per formula unit, which counts the spin outside the spheres too.", "This is the lowest state found from eight collinear starts. The list's distances and energies, per Np, are from rougher runs with fewer k-points, on the structure relaxed from parallel spins. With the full k-points, and relaxed only where that promised a gain, this state lies 1.5 meV per Np below parallel spins. Relaxing this order promised next to no gain, so its structure is the one to which the parallel start relaxed. The list leaves out further states, from −1.9 up.", "The electrons with a U may settle in several states, and this is the lowest that a search found in this cell."]}}